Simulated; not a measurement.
{"formula": "TlIn3S5", "space_group": "C2/m", "property": "Seebeck coefficient against doping and temperature", "of": {"carriers": "holes"}, "method": {"name": "Boltzmann equation at a constant relaxation time, on HSE06's bands with spin–orbit coupling, as our own script fitted them to its levels and r²SCAN's", "program": "The DFT code and BoltzTraP2 26.3.1", "known_error": "In our only tests with gaps over 1 eV in r²SCAN, on three oxides and TiCoSb, whose gaps reach 2.2 eV, it fell short of all 14 measured coefficients, typically by a third. Our checks add no k-points between the lines that a note describes, so a value can occasionally be off by several times what they show, above all where many bands cross near an edge, as in a supercell."}, "notes": ["Each mass is that of one parabolic band with as many holes and the same conductivity or Seebeck coefficient.", "The values without an axis are for grains of all orientations side by side. In so low a symmetry the axes are the conductivity's principal ones, which are found anew at each doping and temperature.", "While one sign of carrier conducts, the coefficient depends on how the relaxation time changes with energy, and not on its length. The second set of values has scattering in proportion to the density of states, which in doped crystals missed measurements by more, nearly always falling short, and sometimes had the wrong sign.", "Doping only moves the Fermi level in the static crystal's bands, which is crude at 10²¹ per cm³. Phonon drag and polarons are left out, and whether the crystal can be so doped or so heated isn't calculated.", "The remaining notes are on the crystal's structure and ground state.", "The gap in r²SCAN is typically 20 to 30% too narrow, by our tests."], "caution": "Some of these results are doubtful; see the notes after them.", "structure": {"cell": {"a": 20.585, "b": 3.86, "c": 12.926, "beta": 121.52}, "sites": [["Tl", "4i", 0.2372, 0, 0.2987], ["In", "2a", 0, 0, 0], ["In", "2c", 0, 0, 0.5], ["In", "4i", 0.3374, 0, 0.0986], ["In", "4i", 0.4537, 0, 0.6947], ["S", "4i", 0.0725, 0, 0.8894], ["S", "4i", 0.113, 0, 0.4498], ["S", "4i", 0.239, 0, 0.8709], ["S", "4i", 0.4128, 0, 0.8442], ["S", "4i", 0.4357, 0, 0.3435]], "relaxed_in": "r²SCAN", "starting_structure": "a measured one from the Crystallography Open Database"}, "values": {"net_doping_per_cm3": [1e+18, 1e+19, 1e+20, 1e+21], "seebeck_coefficient_microvolt_per_K": {"300 K": [613, 414, 214, 40], "600 K": [683, 485, 288, 124], "900 K": [750, 552, 356, 181]}, "seebeck_coefficient_with_scattering_by_density_of_states_microvolt_per_K": {"300 K": [608, 410, 209, -16], "600 K": [647, 449, 249, 48], "900 K": [689, 490, 292, 101]}, "seebeck_coefficient_by_axis_microvolt_per_K": {"best conducting": {"300 K": [613, 414, 213, 11], "600 K": [663, 464, 266, 145], "900 K": [769, 571, 375, 199]}, "second": {"300 K": [613, 414, 215, 58], "600 K": [697, 499, 303, 85], "900 K": [715, 517, 320, 140]}, "third": {"300 K": [612, 414, 220, 91], "600 K": [733, 535, 341, 182], "900 K": [810, 611, 415, 229]}}, "conductivity_over_relaxation_time_1e18_per_ohm_m_s": {"300 K": [0.021, 0.21, 2.1, 13], "600 K": [0.016, 0.16, 1.6, 12], "900 K": [0.013, 0.13, 1.2, 10]}, "conductivity_over_relaxation_time_by_axis_1e18_per_ohm_m_s": {"best conducting": {"300 K": [0.034, 0.34, 3.3, 18], "600 K": [0.024, 0.24, 2.3, 16], "900 K": [0.017, 0.17, 1.7, 15]}, "second": {"300 K": [0.025, 0.25, 2.4, 17], "600 K": [0.02, 0.2, 2.0, 15], "900 K": [0.016, 0.16, 1.6, 12]}, "third": {"300 K": [0.0048, 0.047, 0.45, 4.1], "600 K": [0.0044, 0.044, 0.43, 4.3], "900 K": [0.0044, 0.044, 0.44, 4.4]}}, "fermi_level_below_the_valence_band_top_eV": {"300 K": [-0.13, -0.07, -0.01, 0.12], "600 K": [-0.31, -0.19, -0.07, 0.09], "900 K": [-0.52, -0.34, -0.16, 0.05]}, "conductivity_mass_in_electron_masses": {"300 K": [1.3, 1.3, 1.4, 2.2], "600 K": [1.7, 1.7, 1.8, 2.4], "900 K": [2.2, 2.3, 2.3, 2.7]}, "seebeck_mass_in_electron_masses": {"300 K": [2.5, 2.5, 2.3, 1.3], "600 K": [2.2, 2.2, 2.2, 2.4], "900 K": [2.4, 2.4, 2.5, 2.7]}, "highest_power_factor_over_relaxation_time_1e10_W_per_m_K2_s": {"300 K": 9.9, "600 K": null, "900 K": 34}, "doping_at_that_power_factor_per_cm3": {"300 K": 1e+20, "600 K": null, "900 K": 1e+21}, "seebeck_coefficient_at_that_power_factor_microvolt_per_K": {"300 K": 181, "600 K": null, "900 K": 181}, "gap_of_these_bands_eV": 2.52}, "ground_state": {"method": "r²SCAN", "program": "dft", "energy_above_hull_meV_per_atom": 0, "magnetic_order": "none"}, "notes_on_the_results": {"notes": ["The bands are r²SCAN's, corrected by a fit to HSE06's own levels at 36 k-points. Near the edges the fit misses a point that is left out of it by about 4 meV, on average.", "The bands have a gap of 2.52 eV, against a gap of 2.10 eV in r²SCAN with spin–orbit coupling.", "Within 0.3 eV of their top, the valence bands have maxima at the zone-boundary point k = (0, 0, 0.5) (one valley), at a point near k = (0.81, 0.08, −0.16) (2 valleys, 0.17 eV lower), at a point near k = (0.04, 0.06, −0.06) (2 valleys, 0.21 eV lower), at a point near k = (0.53, 0.11, −0.2) (4 valleys, 0.25 eV lower) and further off at other points. Here k is in the reciprocal axes of the conventional cell. Valleys with a barrier of under 15 meV between them count as one. Where two bands cross, the interpolation can make the crossing look like a valley.", "The sums count the calculated bands' states within 1.2 eV of the band edges, with BoltzTraP2's limit on the Fermi function's argument (fd._FD_XMAX) set to 60. For the second set, our script finds the mean squared velocity at each energy in bins of 0.005 meV, on up to eight randomly shifted k-meshes.", "BoltzTraP2 interpolated the bands from 608 k-points that symmetry leaves distinct, and misses further points near the edges by about 2 meV. The crystal's lattice planes lie up to 11.0 Å apart, so each k-point near a band edge was put on a line of 12 across the zone, at right angles to those planes. As a check, the sums were repeated with lines of half as many, and with a Fourier series that is smoother from one line to the next, each time with other random shifts. That changes the given tables of Seebeck coefficients and conductivities by 4% or less, with a coefficient's size taken as at least 86 μV/K and at most 500. Any that it changes by over 5%, or doesn't give, is null, as is an axis's coefficient wherever its conductivity is. So is any mass or power factor that rests on one, or itself changes by over 10%, or whose best doping isn't settled.", "The highest power factor is sought among the dopings of 10¹⁷ to 10²¹ per cm³ that give the coefficient the carriers' own sign, and leave the Fermi level within 0.5 eV of the gap. At 900 K it is still rising at one of those limits."]}, "run_times": {"this_property": ["r²SCAN+SOC single point with band energies, 8 runs (18 atoms, 24 k-points): from 14 s (bands at 6 k-points) to 61 s (bands at 61 k-points) on 16 vCPUs (AMD EPYC), summing to 5.0 min.", "Gaussian-process model of a hybrid's correction to the bands, 3 runs: 2 to 3 s each on 4 vCPUs (Intel Xeon), summing to 7 s.", "HSE06+SOC single point with band energies, 3 runs (18 atoms, 12 k-points, light settings): from 49 s to 79 s (both of those: bands at 9 k-points) on 32 vCPUs (AMD EPYC), summing to 3.2 min.", "r²SCAN+SOC single point with band energies, 4 runs (18 atoms, 24 k-points): from 66 s (bands at 80 k-points) to 2.1 min (bands at 79 k-points) on 16 vCPUs (Intel Xeon), summing to 6.5 min.", "BoltzTraP2, band interpolation and Boltzmann transport, 3 runs (18 atoms, 19 bands): from 24 s (608 irreducible k-points) to 26 s (404 irreducible k-points) on 4 vCPUs (AMD EPYC), summing to 76 s.", "BoltzTraP2, band interpolation and search for valleys (18 atoms, 19 bands, 297 irreducible k-points): 6 s on 4 vCPUs (AMD EPYC).", "Together these used 4.9 vCPU-hours."]}}